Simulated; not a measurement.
{"formula": "Rb3Ni2Cl8", "space_group": "C2", "property": "Bader charges", "method": {"name": "r²SCAN+U+rVV10 (U = 2.4 eV on Ni), with Bader's analysis of the density", "program": "our DFT code", "known_error": "In our tests on over 100 crystals, our DFT code's and VASP's mean charges of an element differed by 0.01 e in the median, and by about 0.3 e at most, in perchlorates, where our DFT code's match a calculation with all the electrons."}, "notes": ["A Bader charge is not an oxidation state: in a salt it's usually smaller, and in an alloy it also counts how the atoms share the space.", "Our own script averages the atoms' charges, and gives any maximum of the density on a bond between two like atoms of a non-metal or metalloid to those atoms.", "Electrons between the atoms, as in an electride, count as an atom's unless the density has a maximum there.", "The remaining notes are on the crystal's structure and ground state.", "r²SCAN+U+rVV10 can choose the wrong magnetic order, or give one to a crystal that really has none.", "With a U, an order of the d orbitals can distort a crystal far more than it really does."], "caution": "The crystal's structure or ground state is in some doubt; see the notes after the results.", "structure": {"cell": {"a": 11.893, "b": 7.05, "c": 9.732, "beta": 114.5}, "sites": [["Rb", "2a", 0, 0, 0], ["Rb", "4c", 0.2051, 0.0437, 0.624], ["Ni", "4c", 0.0948, 0.5463, 0.7793], ["Cl", "4c", 0.0218, 0.7988, 0.3187], ["Cl", "4c", 0.0271, 0.2944, 0.2861], ["Cl", "4c", 0.1935, 0.6194, 0.0206], ["Cl", "4c", 0.2309, 0.5402, 0.6806]], "relaxed_in": "r²SCAN+U+rVV10 (U = 2.4 eV on Ni)", "starting_structure": "a calculated one from the Alexandria database"}, "values": {"mean_charges_e": {"Rb": 0.88, "Ni": 1.19, "Cl": -0.63}, "mean_basin_volumes_Å3": {"Rb": 27.7, "Ni": 11.9, "Cl": 32.6}}, "ground_state": {"method": "r²SCAN+U+rVV10", "program": "our DFT code", "energy_above_hull_meV_per_atom": 130, "magnetic_order": "antiferromagnetic", "kind_of_order_is_decided_in_this_method": false}, "notes_on_the_results": {"notes": ["The remaining notes are on the crystal's structure and ground state.", "The crystal's relaxation began in space group R-3m with 13 atoms in the primitive cell, and didn't keep that symmetry.", "The magnetic order is undecided, since the lowest states are too close to rank with confidence.", "The ground state's Fermi level lies about 0.3 eV below a gap of about 1.7 eV, with 2 holes between them for every 26 atoms.", "The crystal comes out as a metal with its U, which suits insulators: a U favours moments, and an order of charges or orbitals that would open a gap can be missed."]}, "run_times": {"this_property": ["Our DFT code, r²SCAN+U+rVV10 single point with Bader charges (26 atoms, 144 k-points, spin-polarised): 6.3 min on 16 vCPUs (Intel Xeon)."]}}